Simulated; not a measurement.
{"formula": "Rb2PtS2", "space_group": "Immm", "property": "band gap under pressure", "method": {"name": "r²SCAN+rVV10, from cells of slightly less and more volume with the shape and atoms relaxed, at 0 K", "program": "dft", "known_error": "In our tests of r²SCAN on nine mostly stiff crystals without moments, the gap's dE/d ln V was on average 1.0 eV from the measured one and its dE/dP 7 meV per GPa, though a soft crystal's error per GPa can be many times that."}, "notes": ["The slopes leave out spin–orbit coupling, which can change them.", "The remaining notes are on the crystal's structure and ground state.", "The gap in r²SCAN+rVV10 is typically 20 to 30% too narrow, by our tests."], "caution": "Some of these results are doubtful; see the notes after them.", "values": {"gap_slope_with_pressure_meV_per_GPa": 14.5, "gap_slope_with_log_volume_eV": -0.56, "least_direct_gap_slope_with_log_volume_eV": -1.23, "hydrostatic_bulk_modulus_GPa": 38.9}, "structure": {"cell": {"a": 3.636, "b": 7.253, "c": 9.773}, "sites": [["Rb", "4i", 0, 0, 0.3083], ["Pt", "2b", 0, 0.5, 0.5], ["S", "4g", 0, 0.2106, 0]], "relaxed_in": "r²SCAN+rVV10", "starting_structure": "a measured one from the Crystallography Open Database"}, "ground_state": {"method": "r²SCAN+rVV10", "program": "dft", "energy_above_hull_meV_per_atom": 0, "band_gap_eV": 1.5, "band_gap_with_spin_orbit_eV": 1.5, "magnetic_order": "none"}, "notes_on_the_results": {"notes": ["With 2% less and more volume (steps of 0.02 in ln V), and the shape and atoms relaxed, the pressure changes by +0.81 and −0.74 GPa, which is a bulk modulus of 38.9 GPa. Each 1% of volume changes a by 0.13%, b by 0.45% and c by 0.42%.", "The r²SCAN+rVV10 gap changes by +11 meV when squeezed and by −12 meV when stretched, so dE/d ln V is −0.56 eV and dE/dP is 14.5 meV per GPa.", "The least direct gap changes by +25 meV when squeezed and by −24 meV when stretched, so its dE/d ln V is −1.23 eV and its dE/dP is 31.6 meV per GPa.", "A slope of under 1 eV in the volume is within the method's error, so even its sign is unsure.", "The remaining notes are on the crystal's structure and ground state.", "Learned potentials relaxed some other structures of this formula and put them higher, and DFT didn't calculate them, so one may still be lower."]}, "run_times": {"this_property": ["r²SCAN+rVV10 relaxation in a fixed cell, 6 runs (5 atoms, 288 k-points): from 7 s to 10 s (both of those: 4 steps) on 16 vCPUs (AMD EPYC), summing to 50 s.", "r²SCAN+rVV10 single point with band energies, 3 runs (5 atoms, 80 k-points, bands at 60 k-points): 8 to 9 s each on 4 vCPUs (AMD EPYC), summing to 25 s.", "Together these used 15 vCPU-minutes."]}}